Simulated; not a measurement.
{"formula": "CsAg2P2Se6", "space_group": "P-1", "property": "relaxed structure and formation energy", "method": {"name": "r²SCAN+rVV10", "program": "dft"}, "notes": ["The hull is built from a list of measured and predicted phases of these elements, in the same method. Most of those were relaxed by a learned potential and then loosely by DFT, which in a few left the potential's cell as it was.", "In our tests the cohesive energies of 22 transition metals missed by 0.4 eV per atom on average, and a compound carries its elements' errors in proportion.", "The states at the Fermi level are averaged over about 0.1 eV.", "A label such as Se1 counts that element's sites, in the structure's order.", "The formation energy is relative to bcc Cs, fcc Ag, black P (measured enthalpies usually start from red P or else from white P, which lies higher) and trigonal Se.", "Our list of phases has no other structure of this formula, so none was compared."], "caution": "Some of these results are doubtful; see the notes after them.", "values": {"formation_energy_eV_per_atom": -0.364, "energy_above_hull_meV_per_atom": 32, "cohesive_energy_eV_per_atom": 3.13, "band_gap_eV": 0.0, "states_at_fermi_level_per_eV_per_atom": 0.52, "unenhanced_sommerfeld_coefficient_mJ_per_K2_per_mol_of_atoms": 1.22, "density_g_per_cm3": 4.79, "volume_Å3_per_atom": 27.9, "magnetic_order": "none", "dimensions_of_bonding": 3, "is_polar": false, "nearest_neighbours_Å": {"P–Se": 2.17, "Ag–Se": 2.59, "Cs–Se": 3.64}, "neighbours": {"Cs": "10 Se at 3.64 to 4.24 Å and 2 Ag at 3.88 Å [2 more Se at 4.42 Å]", "Ag": "5 Se at 2.59 to 2.92 Å and 1 Ag at 2.94 Å", "P": "3 Se (1 at 2.17, 1 at 2.18 and 1 at 2.21 Å) and 1 P at 2.28 Å", "Se1": "1 P at 2.18 Å, 2 Ag at 2.73 and 2.91 Å and 2 Cs at 3.88 and 3.90 Å", "Se2": "1 P at 2.21 Å, 2 Ag at 2.60 and 2.92 Å and 1 Cs at 3.65 Å", "Se3": "1 P at 2.17 Å, 1 Ag at 2.59 Å (P–Se–Ag 96°) and 2 Cs at 3.64 and 4.24 Å"}, "shortest_distances_of_other_pairs_Å": {"Cs–P": 4.47}, "lowest_mixture_of_other_formulas": [{"formula": "CsAgPSe3", "space_group": "P2_1/c", "share_of_atoms": 0.409, "formation_energy_eV_per_atom": -0.627, "structure_is_from": "the Materials Project"}, {"formula": "Ag2PSe3", "space_group": "P2_12_12_1", "share_of_atoms": 0.341, "formation_energy_eV_per_atom": -0.162, "structure_is_from": "the Materials Project"}, {"formula": "CsPSe6", "space_group": "P2/c", "share_of_atoms": 0.182, "formation_energy_eV_per_atom": -0.436, "structure_is_from": "the Materials Project"}, {"formula": "PSe", "space_group": "P2_1/c", "share_of_atoms": 0.068, "formation_energy_eV_per_atom": -0.082, "structure_is_from": "the Materials Project"}], "energy_above_that_mixture_meV_per_atom": 32}, "structure": {"cell": {"a": 6.468, "b": 6.851, "c": 8.823, "alpha": 75.34, "beta": 55.14, "gamma": 74.75}, "sites": [["Cs", "1a", 0, 0, 0], ["Ag", "2i", 0.4673, 0.7205, 0.4412], ["P", "2i", 0.1483, 0.4602, 0.3525], ["Se", "2i", 0.067, 0.5595, 0.7617], ["Se", "2i", 0.3671, 0.1658, 0.3911], ["Se", "2i", 0.3714, 0.7091, 0.1959]], "relaxed_in": "r²SCAN+rVV10", "before_relaxation": {"source": "a calculated one from the Alexandria database", "space_group": "P-1", "cell": {"a": 6.925, "b": 7.087, "c": 8.868, "alpha": 67.81, "beta": 71.46, "gamma": 77.4}, "sites": [["Cs", "1a", 0, 0, 0], ["Ag", "2i", 0.3663, 0.7145, 0.5525], ["P", "2i", 0.1229, 0.436, 0.4021], ["Se", "2i", 0.0313, 0.582, 0.7727], ["Se", "2i", 0.28, 0.1395, 0.5434], ["Se", "2i", 0.3558, 0.6509, 0.2694]]}}, "notes_on_the_results": {"notes": ["DFT reaches this structure both by itself and after a learned potential has taken the relaxation's first steps. No distortion of lower symmetry was looked for, except any that an order of spins or orbitals brings, so the crystal may be unstable against one.", "The crystal's relaxation moved far from the starting structure.", "Through its 5 Se, Ag shares edges with 2 Ag, and corners with 5 P. Through its 3 Se, P shares corners with 5 Ag. That count leaves out Cs.", "No lower state came from starting with parallel or opposed spins.", "Its Fermi level lies about 0.2 eV below a gap of about 1.5 eV, with 1 hole between them for every 11 atoms."], "on_the_method": {"known_error": "On compounds with a large volume per atom in our tests, it missed measured formation enthalpies by 0.06 eV per atom and volumes by 1.7% on average. Its competing phases and elements may have used any of our builds. Put on one zero, their energies agreed within 0.13 meV per atom in nine of ten, but about one magnetic run in fifty ended in another state."}}, "run_times": {"relaxation_and_ground_state": ["The learned potential PET-MAD, first guess at the structure, which DFT may not use (11 atoms): 9 s on 4 vCPUs (AMD EPYC).", "r²SCAN+rVV10 single point, 14 runs: from 13 s (11 atoms, 36 k-points, spin-polarised) to 62 s (11 atoms, 120 k-points, spin-polarised, light settings) on 16 vCPUs, summing to 6.4 min.", "r²SCAN+rVV10 relaxation, 6 runs (11 atoms): from 11 s (60 k-points, 2 steps) to 3.1 min (120 k-points, spin-polarised, 17 steps) on 16 vCPUs (Intel Xeon), summing to 7.9 min.", "r²SCAN+rVV10 single point with band energies (11 atoms, 160 k-points, bands at 434 k-points): 34 s on 16 vCPUs (Intel Xeon).", "Together these used 4.0 vCPU-hours."]}}